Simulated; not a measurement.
{"formula": "Ce8C4O3", "space_group": "C2/m", "property": "Bader charges", "method": {"name": "r²SCAN, with Bader's analysis of an all-electron density by linearised augmented plane waves (LAPW), on the structure that was relaxed by PAW", "program": "The DFT code, after a first analysis in the DFT code", "known_error": "LAPW is used since a first analysis by PAW showed a very flat density between the atoms. There a small change of the density can create, remove or multiply the electrons outside the atoms, and the DFT code warns that even a small error or strain can change an atom's charge by over 1 e. We give no figure for LAPW's own error, and these values are for one functional, one volume and one k-mesh, and for its default basis. A larger basis can still change or remove a faint maximum."}, "notes": ["Sites are numbered by element in the order of the structure's list, and are given only where an element's atoms differ by 0.05 e or more.", "A Bader charge is not an oxidation state: in a salt it's usually smaller, and in an alloy it also counts how the atoms share the space.", "Our own script averages the atoms' charges, and gives any maximum of the density on a bond between two like atoms of a non-metal or metalloid to those atoms.", "Electrons between the atoms, as in an electride, count as an atom's unless the density has a maximum there.", "The remaining notes are on the crystal's structure and ground state.", "r²SCAN leaves the 4f electron of trivalent Ce at the Fermi level, which can make an insulator a metal. A partly filled 4f shell has several states in r²SCAN, and a calculation can end in one that is up to 0.1 eV per atom above the lowest.", "r²SCAN can give a metal moments that are too large, or that the real one lacks, and can choose the wrong order."], "caution": "The crystal's structure or ground state is in some doubt; see the notes after the results.", "values": {"mean_charges_e": {"Ce": 1.49, "C": -1.89, "O": -1.42}, "charges_of_unlike_sites_e": {"Ce1": 1.43, "Ce2": 1.66, "Ce3": 1.41, "Ce4": 1.46, "C1": -1.85, "C2": -1.94, "C3": -1.89}, "mean_basin_volumes_Å3": {"Ce": 20.5, "C": 16.4, "O": 13.0}, "electrons_outside_the_atoms_per_formula_unit": 0.08}, "structure": {"cell": {"a": 10.226, "b": 10.258, "c": 7.241, "beta": 134.76}, "sites": [["Ce", "4g", 0, 0.2463, 0], ["Ce", "4h", 0, 0.2504, 0.5], ["Ce", "4i", 0.2447, 0, 0.4875], ["Ce", "4i", 0.2492, 0, 1.0011], ["C", "2a", 0, 0, 0], ["C", "2d", 0, 0.5, 0.5], ["C", "4e", 0.25, 0.25, 0], ["O", "2c", 0, 0, 0.5], ["O", "4f", 0.25, 0.25, 0.5]], "relaxed_in": "r²SCAN", "starting_structure": "a calculated one from the Alexandria database"}, "ground_state": {"method": "r²SCAN", "program": "dft", "energy_above_hull_meV_per_atom": 20, "magnetic_order": "ferromagnetic", "kind_of_order_is_decided_in_this_method": false}, "notes_on_the_results": {"notes": ["The density has maxima away from the nuclei, whose 0.08 electrons per formula unit belong to no atom.", "The cell's one such maximum is faint: on the way to a nearby nucleus the density falls by only 0.72%. The charges of a formula unit's atoms add up to the electrons outside the atoms, and so depend on it too.", "No other run in this record confirms LAPW's figures.", "The LAPW run was spin-polarised, and its cell of 15 atoms ended with an absolute magnetisation of 7.76 μB, for the first analysis's 7.60.", "The remaining notes are on the crystal's structure and ground state.", "The magnetic order is undecided, since the lowest states are too close to rank with confidence."]}, "run_times": {"this_property": ["r²SCAN single point with Bader charges (15 atoms, 384 k-points, spin-polarised): 1.9 min on 16 vCPUs (AMD EPYC).", "r²SCAN all-electron LAPW single point with Bader charges (15 atoms, 384 k-points, spin-polarised): 8.6 min on 16 vCPUs (Intel Xeon).", "Together these used 2.8 vCPU-hours."]}}